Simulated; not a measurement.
{"formula": "FePd4Cu5", "space_group": "P4/mmm", "property": "plasma frequency and Fermi velocity", "method": {"name": "r²SCAN", "program": "The DFT code and BoltzTraP2 26.3.1", "known_error": "In our tests on 28 metals, its plasma frequencies missed the measured ones by 13% in the median and were mostly too high, most of all in the magnets Fe and FeSn, at 1.7 and 2.6 times the measured."}, "notes": ["BoltzTraP2 interpolated the bands from 162 irreducible k-points. The sums over the Fermi surface are at 300 K, without spin–orbit coupling. The plasma frequency is Drude's, unscreened. All electrons are taken to have one mean free path λ, which isn't calculated. Correlations that make electrons heavier are left out.", "These are the figures of the magnetic order that is given, and can change much with that order.", "The remaining notes are on the crystal's structure and ground state.", "r²SCAN puts the magnetic metals Cr, Fe and Co too low in energy beside many of their compounds, so one that has been made can seem unstable, most of all where that element is among its competing phases.", "r²SCAN can give a metal moments that are too large, or that the real one lacks, and can choose the wrong order."], "caution": "The crystal's structure or ground state is in some doubt; see the notes after the results.", "values": {"plasma_frequency_eV": 5.0, "rms_fermi_velocity_1e5_m_per_s": 5.83, "resistivity_times_mean_free_path_1e-16_ohm_m2": 13.1, "lowest_plasma_frequency_eV": 4.58, "highest_plasma_frequency_eV": 5.19, "resistivity_times_mean_free_path_along_best_axis_1e-16_ohm_m2": 11.2, "resistivity_times_mean_free_path_along_worst_axis_1e-16_ohm_m2": 19.4, "spin_polarisation_of_current_percent": 41}, "structure": {"cell": {"a": 3.006, "c": 14.351}, "sites": [["Fe", "1a", 0, 0, 0], ["Pd", "2g", 0, 0, 0.1914], ["Pd", "2g", 0, 0, 0.3972], ["Cu", "1d", 0.5, 0.5, 0.5], ["Cu", "2h", 0.5, 0.5, 0.0914], ["Cu", "2h", 0.5, 0.5, 0.2956]], "relaxed_in": "r²SCAN", "starting_structure": "a calculated one from the Alexandria database"}, "ground_state": {"method": "r²SCAN", "program": "dft", "energy_above_hull_meV_per_atom": 71, "magnetic_order": "ferromagnetic", "kind_of_order_is_decided_in_this_method": false}, "notes_on_the_results": {"notes": ["The plasma frequency is 5.19 eV in the ab plane and 4.58 along c, with a root mean square of 5.00.", "The resistivity times λ is 11.2 × 10⁻¹⁶ Ω m² in the ab plane and 19.4 along c, with a harmonic mean of 13.1.", "The mean plasma frequency is 4.20 eV for the majority spin and 2.71 eV for the minority spin, which add in squares. In these sums the two spins have 0.12 and 0.24 states per eV and atom, with root-mean-square velocities of 8.45 and 3.88 × 10⁵ m/s. With one relaxation time, the current's spin polarisation is 41%, in favour of the majority spin.", "The remaining notes are on the crystal's structure and ground state.", "The magnetic order is undecided, since the lowest states are too close to rank with confidence."]}, "run_times": {"this_property": ["r²SCAN single point with band energies, 3 runs (10 atoms, 676 k-points, spin-polarised): from 24 s (bands at 162 k-points) to 81 s (bands at 320 k-points) on 16 vCPUs (Intel Xeon), summing to 2.5 min.", "BoltzTraP2, band interpolation and Boltzmann transport, 2 runs (10 atoms, 17 bands): 15 s (162 irreducible k-points) and 18 s (77 irreducible k-points) on 4 vCPUs (Intel Xeon).", "Together these used 42 vCPU-minutes."]}}